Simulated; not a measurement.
{"formula": "MgGa2O4", "space_group": "Imma", "property": "Seebeck coefficient against doping and temperature", "of": {"carriers": "electrons"}, "method": {"name": "Boltzmann equation at a constant relaxation time, on r²SCAN's bands with spin–orbit coupling", "program": "The DFT code and BoltzTraP2 26.3.1", "known_error": "In our only tests with gaps over 1 eV in r²SCAN, on three oxides and TiCoSb, whose gaps reach 2.2 eV, it fell short of all 14 measured coefficients, typically by a third."}, "notes": ["BoltzTraP2 interpolated the bands from 305 k-points that symmetry leaves distinct, and misses further points near the edges by about 2 meV.", "Each mass is that of one parabolic band with as many electrons and the same conductivity or Seebeck coefficient.", "The values without an axis are for grains of all orientations side by side.", "While one sign of carrier conducts, the coefficient depends on how the relaxation time changes with energy, and not on its length. The second set of values has scattering in proportion to the density of states, which in doped crystals missed measurements by more, nearly always falling short, and sometimes had the wrong sign.", "The highest power factor is sought among the dopings of 10¹⁷ to 10²¹ per cm³ that give the coefficient the carriers' own sign, and leave the Fermi level within 0.5 eV of the gap.", "Doping only moves the Fermi level in the static crystal's bands, which is crude at 10²¹ per cm³. Phonon drag and polarons are left out, and whether the crystal can be so doped or so heated isn't calculated.", "The remaining notes are on the crystal's structure and ground state.", "The gap in r²SCAN is typically 20 to 30% too narrow, by our tests."], "caution": "Some of these results are doubtful; see the notes after them.", "values": {"net_doping_per_cm3": [1e+18, 1e+19, 1e+20, 1e+21], "seebeck_coefficient_microvolt_per_K": {"300 K": [-333, -151, -41, null], "600 K": [-423, -231, -80, null], "900 K": [-477, -282, -114, null]}, "seebeck_coefficient_with_scattering_by_density_of_states_microvolt_per_K": {"300 K": [-284, -113, -23, null], "600 K": [-373, -185, -49, null], "900 K": [-425, -232, -74, null]}, "seebeck_coefficient_by_axis_microvolt_per_K": {"a": {"300 K": [-333, -151, -41, null], "600 K": [-423, -231, -80, null], "900 K": [-477, -282, -114, null]}, "b": {"300 K": [-333, -151, -41, null], "600 K": [-423, -231, -80, null], "900 K": [-476, -282, -113, null]}, "c": {"300 K": [-333, -151, -41, null], "600 K": [-423, -231, -80, null], "900 K": [-476, -282, -113, null]}}, "conductivity_over_relaxation_time_1e18_per_ohm_m_s": {"300 K": [0.097, 0.96, 8.7, null], "600 K": [0.094, 0.93, 8.6, null], "900 K": [0.091, 0.9, 8.4, null]}, "conductivity_over_relaxation_time_by_axis_1e18_per_ohm_m_s": {"a": {"300 K": [0.1, 1.0, 9.2, null], "600 K": [0.099, 0.98, 9.1, null], "900 K": [0.096, 0.95, 9.0, null]}, "b": {"300 K": [0.091, 0.89, 8.2, null], "600 K": [0.088, 0.87, 8.0, null], "900 K": [0.085, 0.84, 7.9, null]}, "c": {"300 K": [0.097, 0.96, 8.8, null], "600 K": [0.094, 0.93, 8.6, null], "900 K": [0.091, 0.9, 8.5, null]}}, "fermi_level_above_the_conduction_band_bottom_eV": {"300 K": [-0.03, 0.05, 0.26, null], "600 K": [-0.12, 0.01, 0.25, null], "900 K": [-0.23, -0.04, 0.23, null]}, "conductivity_mass_in_electron_masses": {"300 K": [0.29, 0.29, 0.32, null], "600 K": [0.3, 0.3, 0.33, null], "900 K": [0.31, 0.31, 0.33, null]}, "seebeck_mass_in_electron_masses": {"300 K": [0.28, 0.29, 0.3, null], "600 K": [0.29, 0.29, 0.3, null], "900 K": [0.29, 0.29, 0.3, null]}, "highest_power_factor_over_relaxation_time_1e10_W_per_m_K2_s": {"300 K": 2.2, "600 K": 6.1, "900 K": 11}, "doping_at_that_power_factor_per_cm3": {"300 K": 1e+19, "600 K": 4e+19, "900 K": 7e+19}, "seebeck_coefficient_at_that_power_factor_microvolt_per_K": {"300 K": -131, "600 K": -135, "900 K": -135}, "gap_of_these_bands_eV": 3.45}, "structure": {"cell": {"a": 5.814, "b": 5.898, "c": 8.241}, "sites": [["Mg", "4c", 0.25, 0.25, 0.25], ["Ga", "4a", 0, 0, 0], ["Ga", "4e", 0, 0.25, 0.6347], ["O", "8h", 0, 0.009, 0.2375], ["O", "8i", 0.2359, 0.25, 0.0003]], "relaxed_in": "r²SCAN", "starting_structure": "a calculated one from the Materials Project"}, "ground_state": {"method": "r²SCAN", "program": "dft", "energy_above_hull_meV_per_atom": 6, "magnetic_order": "none"}, "notes_on_the_results": {"notes": ["The bands have a gap of 3.45 eV, against a gap of 3.45 eV without spin–orbit coupling.", "Within 0.3 eV of their bottom, the conduction bands have minima at Γ (one valley).", "A null Seebeck coefficient at one doping is where the Fermi level would lie over 0.5 eV beyond the gap, which wasn't calculated.", "The remaining notes are on the crystal's structure and ground state.", "The crystal lies 6 meV per atom above another structure of this formula, one from OQMD in space group P4_122."]}, "run_times": {"this_property": ["r²SCAN+SOC single point with band energies, 3 runs (14 atoms, 4×4×4 k-mesh): from 16 s (bands at 85 k-points) to 27 s (bands at 190 k-points) on 16 vCPUs (AMD EPYC), summing to 60 s.", "BoltzTraP2, band interpolation and Boltzmann transport (14 atoms, 12 bands, 305 irreducible k-points): 7 s on 4 vCPUs (AMD EPYC).", "BoltzTraP2, band interpolation and search for valleys (14 atoms, 12 bands, 305 irreducible k-points): 4 s on 4 vCPUs (AMD EPYC).", "Together these used 17 vCPU-minutes."]}}